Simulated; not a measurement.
{"formula": "Mg4Ni3Sn8", "space_group": "P-4m2", "property": "electric field gradients and quadrupole couplings", "method": {"name": "r²SCAN", "program": "our DFT code", "known_error": "In our tests on 74 crystals, 83 quadrupole couplings of various elements lay typically 10% from the measured ones, and within 25% four times in five, though small ones can be far off."}, "notes": ["The gradients are for atoms at rest. Vzz is the tensor's principal value of largest size. A coupling is the size of eQVzz/h, for the isotope's tabulated quadrupole moment Q (Stone, IAEA, INDC(NDS)-0833, 2021). A site's number counts its element's sites in the structure's order.", "Spin–orbit coupling is left out, which can move the gradients at and beside Sn. In our tests it moved some heavy elements' by next to nothing, and Bi's in Bi₂Se₃ by over half.", "The remaining notes are on the crystal's structure and ground state.", "r²SCAN puts grey tin, the reference for Sn, about 0.1 eV per atom too far below white tin, the metal (against the real difference in Mehl et al., arXiv:2010.07168). So a metal's formation energy can be about 0.1 eV too high for each Sn atom, as our fit to measured intermetallics also finds, with a wide scatter. That changes its energy above the hull only where elemental Sn is a competing phase."], "caution": "Some of these results are doubtful; see the notes after them.", "structure": {"cell": {"a": 4.27, "c": 17.716}, "sites": [["Mg", "2g", 0, 0.5, 0.0959], ["Mg", "2g", 0, 0.5, 0.5912], ["Ni", "1a", 0, 0, 0], ["Ni", "1b", 0.5, 0.5, 0], ["Ni", "1c", 0.5, 0.5, 0.5], ["Sn", "2e", 0, 0, 0.2855], ["Sn", "2f", 0.5, 0.5, 0.2275], ["Sn", "2g", 0, 0.5, 0.4217], ["Sn", "2g", 0, 0.5, 0.9156]], "relaxed_in": "r²SCAN", "starting_structure": "a calculated one from the Alexandria database"}, "values": {"sites": {"Mg1": {"Vzz_1e21_V_per_m2": 0.41, "asymmetry": 0.41, "Vzz_axis": "along c", "isotope": "25Mg", "quadrupole_coupling_size_MHz": 1.96, "highest_NQR_line_MHz": 0.569}, "Mg2": {"Vzz_1e21_V_per_m2": -0.99, "asymmetry": 0.48, "Vzz_axis": "at right angles to c", "isotope": "25Mg", "quadrupole_coupling_size_MHz": 4.77, "highest_NQR_line_MHz": 1.37}, "Ni1": {"Vzz_1e21_V_per_m2": 0.59, "asymmetry": 0.0, "isotope": "61Ni", "quadrupole_coupling_size_MHz": 2.3, "highest_NQR_line_MHz": 1.15}, "Ni2": {"Vzz_1e21_V_per_m2": 0.67, "asymmetry": 0.0, "isotope": "61Ni", "quadrupole_coupling_size_MHz": 2.62, "highest_NQR_line_MHz": 1.31}, "Ni3": {"Vzz_1e21_V_per_m2": null}, "Sn1": {"Vzz_1e21_V_per_m2": -6.85, "asymmetry": 0.34}, "Sn2": {"Vzz_1e21_V_per_m2": -8.15, "asymmetry": 0.02}, "Sn3": {"Vzz_1e21_V_per_m2": -18.8, "asymmetry": 0.23}, "Sn4": {"Vzz_1e21_V_per_m2": 6.21, "asymmetry": 0.52}}}, "ground_state": {"method": "r²SCAN", "program": "our DFT code", "energy_above_hull_meV_per_atom": 103, "magnetic_order": "none"}, "notes_on_the_results": {"notes": ["In 10²¹ V/m², Vzz comes out as +0.28 (asymmetry 0.00) at Ni3. That isn't given as a value, since it changes much with the k-points.", "The gradient at Ni1 and Ni2 is less sure than the known error says. In our repeats of gradients over 0.3 × 10²¹ V/m² that passed our other checks, our DFT code's and VASP's sizes differed by over a quarter at 17 of 48 sites of Ni and 12 of 44 of Ir, against 4% of all others.", "At Ni1, Ni2, Sn1, Sn2, Sn3 and Sn4, a coarser mesh of k-points may change the gradient by up to a quarter, or by 0.04 × 10²¹ V/m² where it is small."]}, "run_times": {"this_property": ["Our DFT code, r²SCAN single point with electric field gradients (15 atoms, 576 k-points): 18 s on 16 vCPUs (AMD EPYC).", "Our DFT code, r²SCAN single point with electric field gradients (15 atoms, 256 k-points): 86 s on 4 vCPUs (Intel Xeon).", "Together these used 11 vCPU-minutes."]}}